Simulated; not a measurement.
{"formula": "RbK2TbV2O8", "space_group": "P-3m1", "property": "band gap", "method": {"name": "HSE06, without phonons or spin–orbit coupling", "program": "our DFT code"}, "notes": ["HSE06's band edges were sought on its k-mesh, at points where the ground state's bands lie at or near their edges, and where its own levels pointed to a narrower gap. So a place that symmetry doesn't fix is usually taken from those bands, and is only rough.", "Real 4f levels can lie within the gap, and absorb light below it.", "Coordinates of k are in the reciprocal axes of the conventional cell.", "The remaining notes are on the crystal's structure and ground state.", "Tb is calculated as trivalent, with its 4f electrons held in the core, so their moment and levels are left out. Its PAW file is pslibrary's, regenerated with an added f projector that was set by agreement with VASP."], "values": {"band_gap_eV": 4.98, "gap_type": "indirect", "valence_top_at": "M", "conduction_bottom_at": "Γ", "least_direct_gap_eV": 5.1, "least_direct_gap_at": "near k = (0.06, 0, 0.11)"}, "structure": {"cell": {"a": 5.954, "c": 7.637}, "sites": [["Rb", "1a", 0, 0, 0], ["K", "2d", "1/3", "2/3", 0.3112], ["Tb", "1b", 0, 0, 0.5], ["V", "2d", "1/3", "2/3", 0.7561], ["O", "2d", "1/3", "2/3", 0.9719], ["O", "6i", 0.176, 0.824, 0.6759]], "relaxed_in": "r²SCAN", "starting_structure": "a measured one from the Crystallography Open Database"}, "ground_state": {"method": "r²SCAN", "program": "our DFT code", "energy_above_hull_meV_per_atom": 0, "band_gap_eV": 3.8, "magnetic_order_without_4f_moments": "none"}, "notes_on_the_results": {"on_the_method": {"known_error": "In our tests on 35 oxides of early transition metals to which it gave over 4 eV, HSE06's gap was always wider than the measured one, mostly an edge of absorption, by 1.0 eV on average."}}, "run_times": {"this_property": ["Our DFT code, HSE06 single point with band energies (14 atoms, 36 k-points, bands at 4 k-points): 53 s on 16 vCPUs (AMD EPYC)."]}}